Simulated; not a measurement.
{"formula": "FeTi4(PO4)6", "space_group": "P-1", "property": "Bader charges", "method": {"name": "r²SCAN+U (U = 2.5 eV on Fe and 1.4 eV on Ti), with Bader's analysis of the density", "program": "our DFT code", "known_error": "In our tests on over 100 crystals, our DFT code's and VASP's mean charges of an element differed by 0.01 e in the median, and by about 0.3 e at most, in perchlorates, where our DFT code's match a calculation with all the electrons."}, "notes": ["Sites are numbered by element in the order of the structure's list, and are given only where an element's atoms differ by 0.05 e or more.", "A Bader charge is not an oxidation state: in a salt it's usually smaller, and in an alloy it also counts how the atoms share the space.", "Our own script averages the atoms' charges, and gives any maximum of the density on a bond between two like atoms of a non-metal or metalloid to those atoms.", "The remaining notes are on the crystal's structure and ground state.", "The crystal's structure is within 0.1 Å of space group R-3.", "In our tests on oxides, the gap in r²SCAN with a U missed measured ones by 0.5 eV on average, and was about as often too wide as too narrow.", "r²SCAN+U can choose the wrong magnetic order, or give one to a crystal that really has none.", "With a U, an order of the d orbitals can distort a crystal far more than it really does."], "caution": "The crystal's structure or ground state is in some doubt; see the notes after the results.", "values": {"mean_charges_e": {"Fe": 1.58, "Ti": 2.51, "P": 3.91, "O": -1.46}, "charges_of_unlike_sites_e": {"O1": -1.42, "O2": -1.5, "O3": -1.49, "O4": -1.49, "O5": -1.42, "O6": -1.44, "O7": -1.5, "O8": -1.49, "O9": -1.43, "O10": -1.44, "O11": -1.44, "O12": -1.49}, "mean_basin_volumes_Å3": {"Fe": 11.2, "Ti": 6.8, "P": 2.8, "O": 15.7}}, "structure": {"cell": {"a": 8.478, "b": 8.513, "c": 8.514, "alpha": 60.6, "beta": 60.71, "gamma": 60.7}, "sites": [["Fe", "1a", 0, 0, 0], ["Ti", "2i", 0.1448, 0.146, 0.1466], ["Ti", "2i", 0.3673, 0.3676, 0.3679], ["P", "2i", 0.0315, 0.7528, 0.4555], ["P", "2i", 0.2469, 0.5437, 0.9687], ["P", "2i", 0.4547, 0.0302, 0.7532], ["O", "2i", 0.0109, 0.1837, 0.3823], ["O", "2i", 0.0508, 0.9202, 0.2642], ["O", "2i", 0.0824, 0.7373, 0.9458], ["O", "2i", 0.1325, 0.301, 0.506], ["O", "2i", 0.1821, 0.383, 0.0091], ["O", "2i", 0.2219, 0.591, 0.4419], ["O", "2i", 0.2604, 0.0499, 0.9186], ["O", "2i", 0.2994, 0.5036, 0.1338], ["O", "2i", 0.3844, 0.0118, 0.1806], ["O", "2i", 0.4104, 0.5562, 0.7797], ["O", "2i", 0.4422, 0.2204, 0.5913], ["O", "2i", 0.4948, 0.867, 0.6986]], "relaxed_in": "r²SCAN+U (U = 2.5 eV on Fe and 1.4 eV on Ti)", "starting_structure": "a calculated one from the Materials Project"}, "ground_state": {"method": "r²SCAN+U", "program": "our DFT code", "energy_above_hull_meV_per_atom": 0, "magnetic_order": "ferromagnetic", "kind_of_order_is_decided_in_this_method": false}, "notes_on_the_results": {"notes": ["The remaining notes are on the crystal's structure and ground state.", "The crystal's relaxation began in space group R-3 with 35 atoms in the primitive cell, and didn't keep that symmetry.", "The magnetic order is undecided, since the lowest states are too close to rank with confidence."]}, "run_times": {"this_property": ["Our DFT code, r²SCAN+U single point with Bader charges (35 atoms, 120 k-points, spin-polarised): 1.9 min on 16 vCPUs (AMD EPYC)."]}}